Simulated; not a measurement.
{"formula": "Ba4Ir2O9", "space_group": "P-3m1", "property": "magnetic ground state among collinear orders", "method": {"name": "r²SCAN", "program": "The DFT code, and the DFT code for spin–orbit coupling, in r²SCAN's locally collinear form", "known_error": "On oxides and halides that come out as metals without a U in our tests, it told rightly whether a magnet has a net moment or is an antiferromagnet in 25 of 44, and gave moments to 32 of 38 that have no magnetic order."}, "notes": ["The moments are spins alone, and a site's is that within a sphere whose radius is about 0.4 of its atom's shortest bond. That holds only a third to three quarters of a 4d or 5d ion's spin.", "A label such as O1 counts that element's sites, in the structure's order.", "The values with spin–orbit coupling rest on a further run, with no atom moved and the spins started along c. All the others leave it out.", "Without a U, r²SCAN can turn an insulating oxide or halide with moments into a metal.", "The magnetic orders were compared without spin–orbit coupling, which is strong on Ir, and can change which is lowest.", "r²SCAN can give a metal moments that are too large, or that the real one lacks, and can choose the wrong order."], "caution": "Some of these results are doubtful; see the notes after them.", "structure": {"cell": {"a": 5.855, "c": 8.04}, "sites": [["Ba", "1a", 0, 0, 0], ["Ba", "1b", 0, 0, 0.5], ["Ba", "2d", "1/3", "2/3", 0.2744], ["Ir", "2d", "1/3", "2/3", 0.8539], ["O", "3e", 0.5, 0, 0], ["O", "6i", 0.1791, 0.8209, 0.7198]], "relaxed_in": "r²SCAN", "starting_structure": "a calculated one, made by putting other elements into a structure from the Materials Project or the Crystallography Open Database and relaxing it with the learned potential PET-OMat"}, "values": {"magnetic_order": "ferromagnetic", "kind_of_order_is_decided_in_this_method": false, "net_moment_μB_per_formula_unit": 4.0, "magnetisation_T": 0.2, "site_moments_μB": {"Ir": 0.8, "O1": 0.19, "O2": 0.14}, "spin_polarisation_at_fermi_level_percent": -100, "whole_band_gap_of_the_insulating_spin_eV": 2.43, "with_spin_orbit": {"sizes_of_spin_moments_μB": {"Ir": 0.73, "O": {"from": 0.13, "to": 0.17}}, "net_spin_moment_μB_per_formula_unit": 3.63}, "without_it_on_the_same_k_points": {"sizes_of_spin_moments_μB": {"Ir": 0.81, "O": {"from": 0.14, "to": 0.19}}, "net_spin_moment_μB_per_formula_unit": 4.0}, "list_of_orders": [{"order": "parallel spins", "energy_meV_per_magnetic_atom": 0}, {"order": "spins opposed in none of the Ir–Ir pairs at 4.12 Å and all at 6.62 Å", "energy_meV_per_magnetic_atom": 2.7}, {"order": "spins opposed in 1/6 of the Ir–Ir pairs at 4.12 Å and 1/3 at 6.62 Å", "energy_meV_per_magnetic_atom": 28}, {"order": "spins opposed in 1/3 of the Ir–Ir pairs at 4.12 Å and 1/3 at 6.62 Å", "energy_meV_per_magnetic_atom": 71}, {"order": "spins opposed in all of the Ir–Ir pairs at 4.12 Å and none at 6.62 Å", "energy_meV_per_magnetic_atom": 139}]}, "ground_state": {"method": "r²SCAN", "program": "The DFT code, and the DFT code for spin–orbit coupling, in r²SCAN's locally collinear form", "energy_above_hull_meV_per_atom": 24}, "notes_on_the_results": {"notes": ["By their coarse meshes of k-points, the list's energies can be several meV off.", "The polarisation is averaged over about 0.1 eV, and is negative since it favours the minority spin.", "The magnetic order is undecided, since the lowest states are too close to rank with confidence. One of them has opposed spins and no net moment, and the values are for another. The pairs that O bridges at over 140° are Ir–O–Ir at 4.12 Å (180°).", "This is the lowest state found from ten collinear starts. The list's distances and energies, per Ir, are from rougher runs with fewer k-points, on the structure relaxed from parallel spins. With the full k-points, and relaxed only where that promised a gain, the best other state lies 2.0 meV per Ir higher. The list leaves out further states, from +71 up.", "The Ir ions lie on a symmetry axis and, by a rough count from the net moment, may have their d level partly filled, and no run started from a Jahn–Teller distortion that alternates from ion to ion. So r²SCAN could have missed a gap that needs such a distortion, or an order of the orbitals or charges.", "It is a half-metal, with its gap in the majority spin.", "Spin–orbit coupling takes the ground state's density of states at the Fermi level from 0.17 to 0.21 per eV per atom.", "By the formula's charges, its Ir has four 5d electrons, and in an octahedron spin–orbit coupling usually leaves such an ion with no moment (J = 0). So the real crystal may well have no moments on Ir, and no order of them. In our tests K₂OsBr₆ and Ba₂YIrO₆ kept their moments even with the coupling, though both are really non-magnetic (Warzanowski et al., doi:10.1103/PhysRevB.108.125120, 2023; and Hammerath et al., arXiv:1707.06027, 2017).", "With spin–orbit coupling, Ir's spin density can point many ways within each atom, and r²SCAN has no unique form for that. The run with it takes the locally collinear form, which follows the spin's direction at each point. The gap and Ir's spin can depend strongly on that choice, and on the code. The projected form, which is the DFT code's default and takes only the spin along one axis, tends to give narrower gaps, and the multicollinear form wider ones. None is known to be the most accurate.", "The integral of the spin density's size, whatever its direction, is 3.79 μB per formula unit with the coupling and 4.17 without it."]}}